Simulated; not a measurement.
{"formula": "Ca4SnS5", "space_group": "I4", "property": "Mössbauer parameters", "of": {"nucleus": "119Sn"}, "method": {"name": "r²SCAN", "program": "dft", "known_error": "In our tests its isomer shifts missed 27 measured ones by 0.12 mm/s on average, and its splittings were typically a quarter off, and too large for tin(II)."}, "notes": ["The parameters are for atoms at rest. Velocities are for the γ ray of 23.87 keV. The splitting has the sign of eQVzz, for the excited level's tabulated quadrupole moment Q of −132 mb (Stone, IAEA, INDC(NDS)-0833, 2021).", "The isomer shift is against CaSnO₃ or SnO₂, from the density at the nucleus by a straight line that is fitted to the measured shifts of 27 sites. How well it ranks similar crystals hasn't been tested.", "Spin–orbit coupling is left out, which can move the gradients at and beside Sn. In our tests it moved some heavy elements' by next to nothing, and Bi's in Bi₂Se₃ by over half.", "The remaining notes are on the crystal's structure and ground state.", "The gap in r²SCAN is typically 20 to 30% too narrow, by our tests."], "values": {"sites": {"Sn": {"isomer_shift_mm_per_s": 3.98, "quadrupole_splitting_mm_per_s": 0.81, "Vzz_1e21_V_per_m2": -9.76, "asymmetry": 0, "Vzz_axis": "along c (towards a neighbouring S)"}}}, "structure": {"cell": {"a": 9.07, "c": 5.732}, "sites": [["Ca", "8c", 0.1027, 0.3002, 0], ["Sn", "2a", 0, 0, 0.4941], ["S", "2a", 0, 0, 0.0238], ["S", "8c", 0.1028, 0.3054, 0.4988]], "relaxed_in": "r²SCAN", "starting_structure": "a calculated one from the Alexandria database"}, "ground_state": {"method": "r²SCAN", "program": "dft", "energy_above_hull_meV_per_atom": 32, "magnetic_order": "none"}, "notes_on_the_results": {"notes": ["By Löwdin's projections, Sn's valence shell holds 1.88 s and 1.63 p electrons, of which the p orbital along the axis of Vzz holds 0.59 electrons, and the two across it 0.52 each on average. These counts move charge from anions to cations, so they compare only between sites with like neighbours, and to about 0.03 electron. In our tests an imbalance of under 0.2 electron followed the gradient poorly. In a few test crystals an s electron was worth about +3.6 mm/s of shift, and a p electron −0.4."]}, "run_times": {"this_property": ["r²SCAN single point with electric field gradients (10 atoms, 160 k-points): 12 s on 4 vCPUs (AMD EPYC).", "r²SCAN single point (10 atoms, 160 k-points): 17 s on 4 vCPUs (AMD EPYC).", "Together these used 1.9 vCPU-minutes."]}}